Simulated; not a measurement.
{"formula": "Li2HgZnCl6", "space_group": "R3", "property": "band gap", "method": {"name": "HSE06, without phonons or spin–orbit coupling, but for the values that name the coupling", "program": "dft", "known_error": "In our tests on 31 oxides and halides of Zn, Cd, Ga, In, Ge, Sn or Sb, HSE06's gap was nearly always narrower than the measured one, by 0.55 eV on average."}, "notes": ["HSE06's band edges were sought on its k-mesh, at points where the ground state's bands lie at or near their edges, and where its own levels pointed to a narrower gap. So a place that symmetry doesn't fix is usually taken from those bands, and is only rough.", "The change that spin–orbit coupling makes to the gap is from HSE06 made self-consistent with it.", "Coordinates of k are in the reciprocal axes of the conventional cell."], "caution": "The crystal's structure or ground state is in some doubt; see the notes after the results.", "structure": {"cell": {"a": 6.417, "c": 17.436}, "sites": [["Li", "3a", 0, 0, 0], ["Li", "3a", 0, 0, 0.4891], ["Hg", "3a", 0, 0, 0.2018], ["Zn", "3a", 0, 0, 0.6924], ["Cl", "9b", 0.0146, 0.3381, 0.7541], ["Cl", "9b", 0.0223, 0.7113, 0.5923]], "relaxed_in": "r²SCAN", "starting_structure": "a calculated one from the Alexandria database"}, "values": {"band_gap_eV": 3.57, "gap_type": "indirect, but nearly direct", "valence_top_at": "near k = (0, 0, 0.4)", "conduction_bottom_at": "Γ", "least_direct_gap_eV": 3.59, "least_direct_gap_at": "Γ", "band_gap_with_spin_orbit_eV": 3.54, "least_direct_gap_with_spin_orbit_eV": 3.57}, "ground_state": {"method": "r²SCAN", "program": "dft", "energy_above_hull_meV_per_atom": 51, "band_gap_eV": 2.77, "band_gap_with_spin_orbit_eV": 2.74, "magnetic_order": "none"}, "notes_on_the_results": {"notes": ["At their nearest, the two edges' k-points lie 0.14 Å⁻¹ apart.", "The remaining notes are on the crystal's structure and ground state.", "Started from a learned potential's guess instead, DFT relaxes the crystal into another form, with space group R3 and 21.46 Å³ per atom, which is 7 meV per atom lower, and which the energy above the hull doesn't count."]}, "run_times": {"this_property": ["HSE06 single point with band energies, 2 runs (10 atoms, bands at 1 k-point): 12 s (25 k-points) and 14 s (4×4×4 k-mesh) on 16 vCPUs (Intel Xeon).", "HSE06+SOC single point with band energies (10 atoms, 25 k-points, bands at 1 k-point): 1.9 min on 16 vCPUs (Intel Xeon).", "Together these used 38 vCPU-minutes."]}}